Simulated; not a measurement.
{"formula": "Ag3In2GaSe6", "space_group": "C2", "property": "dielectric response", "method": {"name": "r²SCAN perturbation theory for the field, and r²SCAN+rVV10 finite displacements for the vibrations, at 0 K", "program": "dft", "known_error": "In our tests against measurements, in r²SCAN, electronic permittivities over 5, in transition metals' compounds, were typically 16% too high (12 crystals), and static ones under 20 in those compounds were 13% off (10, mostly measured at room temperature)."}, "notes": ["In our tests on crystals that have gaps under 1.5 eV and no Pb or Bi, the electronic permittivity was up to 40% off.", "The indices and the reflectance, at normal incidence, hold well below the gap and above the vibrations, and the polarisability is by Clausius and Mossotti's relation. A single permittivity is a mean over directions, and the single index and the reflectance follow from the mean electronic permittivity. The principal indices are listed lowest first, and the birefringence is their spread.", "Tensors have x along a and y in the plane of a and b, and a Born tensor is that of the atom at its site's listed position, with a row for each direction of the field. An element's sites are numbered in the structure's order.", "The listed frequencies are harmonic, at Γ and transverse, with each degenerate set given once. Stability away from Γ wasn't calculated.", "The static permittivity is for a cell that keeps its shape, so it leaves out any part from a piezoelectric strain.", "The remaining notes are on the crystal's structure and ground state.", "r²SCAN+rVV10 puts Cu's and Ag's filled d levels too high, so such a compound's gap is typically 0.6 to 1.1 eV too narrow, and can close."], "caution": "Some of these results are doubtful; see the notes after them.", "values": {"static_permittivity": 11.0, "electronic_permittivity": 8.15, "ionic_permittivity": 2.88, "refractive_index": 2.85, "principal_refractive_indices": [2.846, 2.851, 2.866], "birefringence": 0.02, "reflectance_below_the_gap": 0.231, "electronic_polarisability_Å3_per_formula_unit": 53.5, "static_permittivity_tensor": [[10.9, 0, 0], [0, 11.3, 0], [0, 0, 10.9]], "electronic_permittivity_tensor": [[8.1, 0, 0], [0, 8.21, 0], [0, 0, 8.13]], "born_charges_e": [{"site": "Ag1", "mean": 1.24, "tensor": [[1.25, 0, 0.12], [0, 1.19, 0], [-0.12, 0, 1.26]]}, {"site": "Ag2", "mean": 1.23, "tensor": [[1.28, 0, -0.08], [0, 1.1, 0], [0.07, 0, 1.31]]}, {"site": "Ag3", "mean": 1.22, "tensor": [[1.25, 0.01, 0.09], [0.02, 1.16, 0.02], [-0.09, -0.03, 1.26]]}, {"site": "Ag4", "mean": 1.22, "tensor": [[1.32, -0.01, -0.05], [0, 1.04, 0], [0.06, 0.01, 1.3]]}, {"site": "In1", "mean": 2.92, "tensor": [[2.82, 0, 0.26], [0, 3.13, 0], [-0.28, 0, 2.82]]}, {"site": "In2", "mean": 2.82, "tensor": [[2.76, 0, -0.33], [0, 2.9, 0], [0.34, 0, 2.79]]}, {"site": "In3", "mean": 2.87, "tensor": [[2.77, -0.04, 0.32], [-0.03, 3.05, 0.05], [-0.31, -0.01, 2.78]]}, {"site": "Ga", "mean": 2.7, "tensor": [[2.65, -0.03, -0.39], [0.02, 2.81, -0.03], [0.39, 0, 2.63]]}, {"site": "Se1", "mean": -2.02, "tensor": [[-2.11, 0.62, -0.15], [0.57, -2.05, 0.41], [-0.22, 0.47, -1.91]]}, {"site": "Se2", "mean": -2.02, "tensor": [[-1.99, 0.51, 0.2], [0.42, -2.01, -0.47], [0.21, -0.51, -2.04]]}, {"site": "Se3", "mean": -2.02, "tensor": [[-1.93, -0.49, 0.22], [-0.43, -2.03, 0.55], [0.21, 0.63, -2.09]]}, {"site": "Se4", "mean": -2.02, "tensor": [[-2.11, -0.65, -0.26], [-0.6, -2.06, -0.41], [-0.25, -0.49, -1.9]]}, {"site": "Se5", "mean": -2.02, "tensor": [[-1.91, 0.46, 0.25], [0.42, -2.07, -0.59], [0.21, -0.62, -2.07]]}, {"site": "Se6", "mean": -2.02, "tensor": [[-2.01, 0.49, -0.22], [0.46, -2.01, 0.45], [-0.21, 0.51, -2.04]]}], "infrared_active_frequencies_cm-1": [18, 19, 25, 26, 27, 27, 28, 30, 32, 32, 44, 45, 48, 48, 49, 52, 56, 58, 63, 67, 68, 69, 84, 86, 104, 108, 111, 119, 120, 121, 124, 132, 139, 146, 147, 149, 150, 151, 153, 156, 157, 159, 159, 161, 162, 170, 175, 176, 188, 190, 197, 204, 205, 208, 208, 209, 210, 212, 213, 214, 217, 219, 221, 234, 235, 239, 241, 244, 248], "permittivity_that_each_adds": [0.04, 0.03, 0.0, 0.0, 0.0, 0.0, 0.0, 0.0, 0.0, 0.0, 0.01, 0.0, 0.0, 0.0, 0.01, 0.01, 0.0, 0.0, 0.0, 0.02, 0.0, 0.02, 0.0, 0.0, 0.01, 0.0, 0.02, 0.0, 0.14, 0.12, 0.01, 0.01, 0.1, 0.31, 0.01, 0.09, 0.04, 0.01, 0.0, 0.03, 0.15, 0.01, 0.11, 0.02, 0.0, 0.0, 0.0, 0.0, 0.0, 0.0, 0.0, 0.28, 0.35, 0.01, 0.06, 0.01, 0.05, 0.01, 0.15, 0.05, 0.02, 0.0, 0.05, 0.2, 0.04, 0.15, 0.01, 0.09, 0.0], "other_optical_frequencies_cm-1": [], "highest_polar_longitudinal_frequency_cm-1": 252}, "structure": {"cell": {"a": 8.586, "b": 11.496, "c": 13.589, "beta": 108.41}, "sites": [["Ag", "2a", 0, 0, 0], ["Ag", "2b", 0, 0.2489, 0.5], ["Ag", "4c", 0.1601, 0.4937, 0.3293], ["Ag", "4c", 0.1684, 0.7439, 0.8438], ["In", "2a", 0, 0.4964, 0], ["In", "2b", 0, 0.7429, 0.5], ["In", "4c", 0.1592, 0.9952, 0.3285], ["Ga", "4c", 0.1662, 0.2471, 0.8321], ["Se", "4c", 0.0678, 0.1306, 0.1672], ["Se", "4c", 0.0849, 0.8653, 0.6687], ["Se", "4c", 0.0949, 0.3652, 0.677], ["Se", "4c", 0.1, 0.6273, 0.1642], ["Se", "4c", 0.2417, 0.3685, 0.9851], ["Se", "4c", 0.2496, 0.6159, 0.5017]], "relaxed_in": "r²SCAN+rVV10", "starting_structure": "a guess, made by putting other elements into another crystal's structure, and relaxing or resizing it with learned potentials"}, "ground_state": {"method": "r²SCAN+rVV10", "program": "dft", "energy_above_hull_meV_per_atom": 2, "magnetic_order": "none"}, "notes_on_the_results": {"notes": ["The least direct gap is only 0.51 eV in r²SCAN+rVV10, whose gaps are usually too narrow, so the electronic permittivity and the figures that grow with it may be too large. In our tests r²SCAN's ε∞ was 7% above measurement in GaAs, but 29% in Cu₂O, whose band edge has d states.", "Of the 2.88 that the ions add to the mean permittivity, 0.35 comes from the vibration at 205 cm⁻¹ (kinetic energy 56% Se and 41% In), 0.31 from that at 146 cm⁻¹ (77% Se and 17% Ag) and 0.28 from that at 204 cm⁻¹ (58% Se and 39% In). The lowest vibration that adds 0.1 or more is at 120 cm⁻¹ (48% Ag, 25% Se, 13% In and 13% Ga), and adds 0.14. The polar vibrations' mean frequency, weighted by what each adds and taken over inverse squares, is 160 cm⁻¹. That leaves out those under 49 cm⁻¹, which together add only 0.10.", "The lowest optical vibration's kinetic energy is 63% Ag and 29% Se, and the highest one's 53% Ga and 46% Se.", "The lowest frequency is too near zero to tell whether the crystal would distort, since for such a vibration a real one under 20 cm⁻¹ can't be told from an imaginary one."]}, "run_times": {"this_property": ["r²SCAN+rVV10 finite-difference Γ-point phonons with their ground state (24 atoms, 72 k-points): 50 min on 16 vCPUs (Intel Xeon).", "r²SCAN DFPT permittivity and Born charges with their ground state (24 atoms, 72 k-points, further k-points of its own for the field's response): 11 min on 16 vCPUs (Intel Xeon).", "Together these used 16 vCPU-hours."]}}